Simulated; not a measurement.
{"formula": "BaNi2Rh", "space_group": "R3m", "property": "orbital make-up of the electronic states", "method": {"name": "r²SCAN, with Löwdin's projections of the states", "program": "our DFT code", "known_error": "In our tests on 61 crystals, our DFT code and VASP agreed within 0.05 eV on a centre and 1 point on a share nine times in ten, but another choice of orbitals often changes a share by 10 to 60% of itself, and typically moves a centre by 0.1 eV, or by 0.3 for an early metal's d and 0.7 for a metal's p."}, "notes": ["Our DFT code projects the states on free atoms' orbitals, made orthogonal by Löwdin's method, and our own script averages over energy, so counts and shares are approximate.", "A shell's centre is the mean energy of the middle 80% of its filled states, over all its element's atoms, and its marks are the means around their 10% and 90% points. Its count includes its share of the bonds, so a formally empty shell has one too.", "Energies are from the Fermi level, and states are counted down to −12 eV, or −17 for Ba 5p. A shell may have gaps between its marks, so its centre is a mean and needn't be a level. Weight in a distant band can pull a mark far out, and the centre too.", "Densities of states are of both spins, and are converged to about 5%, except beside narrow peaks and in dips. Those at the Fermi level are averaged over about 0.1 eV, so beside a steep edge they take in its tail.", "The rest of the states lies in shells that aren't named, such as most elements' outer s, or in no orbital, as between the atoms. Most metals' empty p shells aren't projected on, so their neighbours' counts and shares take in part of that weight.", "The empty d shell of Ba is projected on for the shares, and not for the counts.", "The d shell of Ba is wide enough to take in part of the neighbours' states, so its weight at the Fermi level can be too high.", "These states are calculated without spin–orbit coupling, which would split Ba 5p."], "caution": "The crystal's structure or ground state is in some doubt; see the notes after the results.", "structure": {"cell": {"a": 4.215, "c": 16.351}, "sites": [["Ba", "3a", 0, 0, 0], ["Ni", "3a", 0, 0, 0.1787], ["Ni", "3a", 0, 0, 0.5008], ["Rh", "3a", 0, 0, 0.8192]], "relaxed_in": "r²SCAN", "starting_structure": "a calculated one from the Alexandria database"}, "values": {"filled_shells": {"Ba 5p": {"electrons_per_atom": 6.0, "centre_eV": -13.68, "lower_mark_eV": -14.0, "upper_mark_eV": -13.5}, "Ni 3d": {"electrons_per_atom": 8.8, "centre_eV": -1.86, "lower_mark_eV": -3.6, "upper_mark_eV": -0.6}, "Rh 4d": {"electrons_per_atom": 8.6, "centre_eV": -2.67, "lower_mark_eV": -4.4, "upper_mark_eV": -0.8}}, "states_at_the_fermi_level_per_eV_per_atom": 0.88, "mean_states_per_eV_per_atom_in_ranges_from_the_fermi_level": {"−1.5 to 0 eV": 1.69, "−0.3 to 0 eV": 1.04, "0 to 0.3 eV": 1.04, "0 to 1.5 eV": 0.7}, "shares_at_the_fermi_level_percent": {"Ni 3d": 62, "Rh 4d": 26, "Ba 5d": 4, "the rest": 9}, "states_at_the_fermi_level_per_eV_per_atom_of_its_element": {"Ba 5d": 0.14, "Ni 3d": 1.08, "Rh 4d": 0.9}}, "ground_state": {"method": "r²SCAN", "program": "our DFT code", "energy_above_hull_meV_per_atom": 58, "magnetic_order": "antiferromagnetic", "kind_of_order_is_decided_in_this_method": false}, "notes_on_the_results": {"notes": ["Within 1.5 eV of the Fermi level the density of states, per eV and atom and averaged over about 0.1 eV, is highest (3.02) at −1.25 eV. It stays above half of that from −2.38 to −0.78 eV, which reaches beyond those 1.5 eV. Within 1.5 eV of the Fermi level it is lowest (0.53) at +0.40 eV.", "The remaining notes are on the crystal's structure and ground state.", "Another structure of this formula, one from Alexandria in space group R-3m, lies 12 meV per atom below the crystal.", "The magnetic order is undecided, since the lowest states are too close to rank with confidence. DFT often gives a metal weak moments that the real one lacks, so this one's may not be real."]}, "run_times": {"this_property": ["Our DFT code, r²SCAN single point with density of states, 2 runs (8 atoms, 10×10×10 k-mesh, 18×18×18 k-mesh for the density of states, spin-polarised): 2.0 to 8.3 min each on 16 vCPUs.", "Of these, the runs added for the analysis of the shells (methods run: r²SCAN) used 2.2 vCPU-hours.", "Of these, the runs added for the analysis of the Fermi level (methods run: r²SCAN) used 32 vCPU-minutes.", "A calculation may also rest on runs that weren't added for it."]}}